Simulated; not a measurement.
{"formula": "Ca5Pt", "space_group": "C2/m", "property": "magnetic ground state among collinear orders", "method": {"name": "r²SCAN", "program": "dft", "known_error": "On metals with no moment on V to Ni or in an f shell in our tests, it told rightly whether a magnet has a net moment or is an antiferromagnet in 4 of 7, gave moments to 7 of 18 that have no magnetic order, and made weak magnets' moments several times too large. Its competing phases and elements may have used any of our builds. Put on one zero, their energies agreed within 0.13 meV per atom in nine of ten, but about one magnetic run in fifty ended in another state."}, "notes": ["The moments are spins alone, and a site's is that within a sphere whose radius is about 0.4 of its atom's shortest bond.", "The values with spin–orbit coupling rest on a further run, with no atom moved and the spins started along c. All the others leave it out."], "caution": "Some of these results are doubtful; see the notes after them.", "structure": {"cell": {"a": 13.099, "b": 3.711, "c": 9.446, "beta": 114.2}, "sites": [["Ca", "2a", 0, 0, 0], ["Ca", "4i", 0.332, 0, 0.2271], ["Ca", "4i", 0.3826, 0, 0.6163], ["Pt", "2c", 0, 0, 0.5]], "relaxed_in": "r²SCAN", "starting_structure": "a calculated one from the Alexandria database"}, "values": {"magnetic_order": "ferromagnetic", "kind_of_order_is_decided_in_this_method": false, "net_moment_μB_per_formula_unit": 0.09, "magnetisation_T": 0.005, "site_moments_μB": {"Pt": -0.07}, "spin_polarisation_at_fermi_level_percent": -2, "with_spin_orbit": {"net_spin_moment_μB_per_formula_unit": 0.01}, "without_it_on_the_same_k_points": {"net_spin_moment_μB_per_formula_unit": 0.07}, "list_of_orders": [{"order": "parallel spins", "energy_meV_per_magnetic_atom": 0}, {"order": "no moments", "energy_meV_per_magnetic_atom": 24}]}, "ground_state": {"method": "r²SCAN", "program": "dft", "energy_above_hull_meV_per_atom": 96}, "notes_on_the_results": {"notes": ["By their coarse meshes of k-points, the list's energies can be several meV off.", "The polarisation is averaged over about 0.1 eV, and is negative since it favours the minority spin.", "The crystal lies 96 meV per atom above another structure of this formula, one built by analogy with a form of Ca₅Ir, in space group Pnma.", "The magnetic order is undecided, since no order with opposed spins was tried. The values are for parallel spins. DFT often gives a metal weak moments that the real one lacks, so this one's may not be real.", "This is the lowest state found from two collinear starts. The list's distances and energies, per Pt, are from rougher runs with fewer k-points, on the structure relaxed from parallel spins. With the two compared states relaxed and with the full k-points, the best other state lies 16.6 meV per Pt higher.", "The moments vanish in a run with spin–orbit coupling, so the magnetic order that is given may exist only without it."]}}